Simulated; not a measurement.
{"formula": "La5RhGe2", "space_group": "Pbam", "property": "magnetic ordering temperature, exchange couplings and magnons", "method": {"name": "r²SCAN linear response, with a classical Monte Carlo", "program": "The DFT code and UppASD 6.0.2"}, "notes": ["These values belong to the calculated collinear order, which may well not be the real one, and another order would have others.", "The spins are turned slightly, with all the electrons free to relax, and the energy is mapped on E = −Σ J e·e over pairs of unit vectors, so a positive J favours parallel spins.", "The model leaves out anisotropy, which can hold a collinear order against a small gain.", "The Curie–Weiss temperature is much rougher than an ordering temperature, and can have the wrong sign where couplings compete.", "A coupling's neighbours are the number of such pairs that an atom of its first site has, on average.", "An element's sites are numbered as they come in the structure."], "caution": "Some of these results are doubtful; see the notes after them.", "values": {"curie_temperature_K": null, "mean_field_temperature_K": null, "curie_weiss_temperature_K": 47, "model_keeps_the_order": false, "magnon_bandwidth_meV": null, "mean_spins_with_what_they_induce_μB": {"La1": 0.38, "La3": 0.2}, "chief_couplings": [{"pair": "La3–La3", "distance_Å": 3.44, "neighbours": 1, "J_meV": 1.5}, {"pair": "La3–La3", "distance_Å": 4.53, "neighbours": 2, "J_meV": 0.65}, {"pair": "La3–La3", "distance_Å": 5.69, "neighbours": 2, "J_meV": 0.89}, {"pair": "La1–La3", "distance_Å": 3.54, "neighbours": 4, "J_meV": 1.78}, {"pair": "La1–La3", "distance_Å": 6.04, "neighbours": 4, "J_meV": -0.33}, {"pair": "La1–La3", "distance_Å": 6.12, "neighbours": 4, "J_meV": 0.18}, {"pair": "La1–La1", "distance_Å": 4.53, "neighbours": 2, "J_meV": 3.6}, {"pair": "La1–La1", "distance_Å": 9.06, "neighbours": 2, "J_meV": 0.5}]}, "structure": {"cell": {"a": 8.101, "b": 12.753, "c": 4.529}, "sites": [["La", "2a", 0, 0, 0], ["La", "4g", 0.1636, 0.2872, 0], ["La", "4h", 0.1822, 0.5692, 0.5], ["Rh", "2c", 0, 0.5, 0], ["Ge", "4h", 0.0586, 0.8293, 0.5]], "relaxed_in": "r²SCAN", "starting_structure": "a calculated one from the Alexandria database"}, "ground_state": {"method": "r²SCAN", "program": "dft", "energy_above_hull_meV_per_atom": 13, "magnetic_order": "ferromagnetic", "kind_of_order_is_decided_in_this_method": false}, "notes_on_the_results": {"notes": ["No d or f shell in it has a moment of over 0.25 μB, so the model takes the atoms with the largest moments for its spins. Such moments needn't act as rigid spins, so its temperatures may be far off.", "In this calculation it is a metal.", "All of one atom's couplings add up to: La1 +15.5, La3 +9.57 meV. The model fades them out between 12 and 24 Å, and each sum is of the faded ones, though the chief couplings are given whole.", "Cooled in UppASD, the model ends in a spiral with a period of about 27 Å, 0.41 meV per spin below this order. That gain is 6.7% of the cooled state's energy. In that state the La1–La3 pairs at 3.54 Å that are parallel in this order have a mean cosine of +0.83, and the La1–La3 pairs at 6.04 Å that are parallel in this order have a mean cosine of +0.27.", "In a classical Monte Carlo (UppASD) the cooled state orders at 35 K, against 56 K in mean field. Since that state isn't the collinear order that was calculated, neither of its temperatures is given as a value. Couplings from small turns may not hold so far from the calculated order, so they suggest only that turning some spins would lower it. Moments this small change their size as they turn, which the model leaves out, so the temperatures may be wrong by a factor of two or more.", "The response is on a k-mesh of 192 points, with a smearing of 0.1 eV.", "A metal's distant couplings converge slowly. In our test on 142 metals of up to 16 atoms, by the force theorem, a k-mesh 1.5 times as fine, with the couplings faded out by 36 Å, changed the mean-field temperature by a median 1%. It changed those stiffnesses and magnon speeds that we would give as values by a median 3%, and one in ten by over 14%, and it reversed the order's stability against small turns in 9 of the metals.", "The remaining notes are on the crystal's structure and ground state.", "The crystal lies 13 meV per atom above another structure of this formula, one built by analogy with a form of Ce₅RhGe₂, in space group Pnma.", "The magnetic order is undecided, since a rougher run with opposed spins, which are slight within the atomic spheres, ended near or below parallel spins and wasn't followed up. DFT often gives a metal weak moments that the real one lacks, so this one's may not be real."]}, "run_times": {"this_property": ["r²SCAN single point (16 atoms, 36 k-points, spin-polarised, light settings): 38 s on 4 vCPUs (AMD EPYC).", "r²SCAN single point with exchange couplings (16 atoms, 192 k-points, spin-polarised): 11 min on 60 vCPUs (Intel Xeon).", "UppASD, classical Heisenberg Monte Carlo temperature scan with the model's ground state (6 spins and 2,204 couplings per cell, supercells of some thousands of spins): 10 min on 2 vCPUs (AMD EPYC).", "Together these used 11 vCPU-hours."]}}